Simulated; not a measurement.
{"formula": "Na3AsS4", "space_group": "P-42_1c", "property": "spin–orbit splittings at the band edges", "method": {"name": "r²SCAN with spin–orbit coupling", "program": "dft", "known_error": "In our tests on 11 semiconductors with no atom heavier than tellurium, r²SCAN's split-off energies were typically 5% under the measured ones (in Carrier and Wei, arXiv:cond-mat/0403409), while its gaps are usually too narrow, and its spin splittings have had only one test against measurement (Sakano et al., arXiv:1205.3005)."}, "notes": ["The bands, and so the gap, were made self-consistent with spin–orbit coupling, with no atom moved.", "The remaining notes are on the crystal's structure and ground state.", "The gap in r²SCAN is typically 20 to 30% too narrow, by our tests."], "values": {"r²SCAN_gap_without_the_coupling_eV": 1.96, "r²SCAN_gap_with_the_coupling_eV": 1.95, "valence_top_at": "Γ", "conduction_bottom_at": "Γ", "valence_spin_splitting_meV": 0, "valence_spin_splitting_coefficient_α_eV_Å": "under 0.05", "conduction_spin_splitting_meV": 0, "conduction_spin_splitting_coefficient_α_eV_Å": "under 0.05"}, "structure": {"cell": {"a": 7.008, "c": 7.177}, "sites": [["Na", "2a", 0, 0, 0], ["Na", "4d", 0, 0.5, 0.0762], ["As", "2b", 0, 0, 0.5], ["S", "8e", 0.1608, 0.1983, 0.3269]], "relaxed_in": "r²SCAN", "starting_structure": "a calculated one from the Open Quantum Materials Database"}, "ground_state": {"method": "r²SCAN", "program": "dft", "energy_above_hull_meV_per_atom": 0, "magnetic_order": "none"}, "notes_on_the_results": {"notes": ["Without the coupling, the valence edge at Γ has three levels within 40 meV. With it, the second pair of levels there lies 15 meV lower than the first, and the third 65 meV lower. The closest fit to one threefold level has a split-off energy of 43 meV. That doesn't count as a value, since unrelated levels can fit so small an energy by chance.", "Without the coupling, the conduction edge isn't a threefold level that lies clear of the other bands, so it gets no split-off energy.", "Spins at the valence edge: the band's two branches lie within 1 meV of each other. Near Γ they have no splitting that is linear in k, or one with a coefficient under 0.05 eV Å. The fit gives about 0.012, which is too small to be resolved here.", "Spins at the conduction edge: the band's two branches lie within 1 meV of each other. Near Γ they have no splitting that is linear in k, or one with a coefficient under 0.05 eV Å."]}, "run_times": {"this_property": ["r²SCAN+SOC single point with band energies (16 atoms, 36 k-points, with a search for the band edges over many further k-points): 66 s on 16 vCPUs (Intel Xeon)."]}}